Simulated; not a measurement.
{"formula": "Ca5Si2O8(SO4)", "space_group": "Pnma", "property": "spin–orbit splittings at the band edges", "method": {"name": "r²SCAN with spin–orbit coupling", "program": "dft", "known_error": "In our tests on 11 semiconductors with no atom heavier than tellurium, r²SCAN's split-off energies were typically 5% under the measured ones (in Carrier and Wei, arXiv:cond-mat/0403409), while its gaps are usually too narrow, and its spin splittings have had only one test against measurement (Sakano et al., arXiv:1205.3005)."}, "notes": ["The bands, and so the gap, were made self-consistent with spin–orbit coupling, with no atom moved.", "The crystal has an inversion, which with time reversal keeps every level twofold, so no band's spins are split.", "Coordinates of k are in the reciprocal axes of the conventional cell.", "The remaining notes are on the crystal's structure and ground state.", "The gap in r²SCAN is typically 20 to 30% too narrow, by our tests."], "structure": {"cell": {"a": 6.834, "b": 15.364, "c": 10.167}, "sites": [["Ca", "4c", 0.0482, 0.25, 0.1896], ["Ca", "8d", 0.1366, 0.5867, 0.5678], ["Ca", "8d", 0.144, 0.5963, 0.1589], ["Si", "8d", 0.1534, 0.5747, 0.8668], ["S", "4c", 0.0183, 0.25, 0.587], ["O", "4c", 0.2334, 0.25, 0.6015], ["O", "4c", 0.4556, 0.25, 0.0528], ["O", "8d", 0.0322, 0.1098, 0.0451], ["O", "8d", 0.0625, 0.6704, 0.3516], ["O", "8d", 0.1112, 0.0085, 0.7695], ["O", "8d", 0.1812, 0.0503, 0.4764], ["O", "8d", 0.2144, 0.6543, 0.7691]], "relaxed_in": "r²SCAN", "starting_structure": "a measured one from the Crystallography Open Database"}, "values": {"r²SCAN_gap_without_the_coupling_eV": 5.12, "r²SCAN_gap_with_the_coupling_eV": 5.12, "valence_top_at": "near k = (0, 0, 0.33)", "conduction_bottom_at": "Γ", "valence_spin_splitting_meV": 0, "valence_spin_splitting_coefficient_α_eV_Å": 0, "conduction_spin_splitting_meV": 0, "conduction_spin_splitting_coefficient_α_eV_Å": 0}, "ground_state": {"method": "r²SCAN", "program": "dft", "energy_above_hull_meV_per_atom": 2, "magnetic_order": "none"}, "notes_on_the_results": {"notes": ["Without the coupling, neither edge is a threefold level that lies clear of the other bands, so no split-off energy is given."]}, "run_times": {"this_property": ["r²SCAN+SOC single point with band energies (80 atoms, 12 k-points, with a search for the band edges over many further k-points): 4.7 min on 16 vCPUs (AMD EPYC)."]}}